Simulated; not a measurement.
{"formula": "Cr2Ga0.75Ge0.25C", "space_group": "P6_3/mmc", "property": "random alloy", "of": {"alloy": "Cr2Ga1-xGexC", "x": 0.25}, "method": {"name": "r²SCAN on a special quasirandom cell of 64 atoms, at 0 K and without the entropy of mixing", "program": "The DFT code, and icet 4.0 for the arrangement", "known_error": "We have no test on such alloys, and in our tests on eight alloys of two metals, the mixing energy missed the measured or fitted one by 17 meV per atom on average, and by 48 in Cu–Au."}, "notes": ["In our tests on metals, r²SCAN made strong magnets' moments 14% too large on average, and gave moments to many that have no magnetic order, which can also shift a mixing energy.", "The cell holds only 4 Ge atoms, so it is a rough stand-in for a random alloy.", "The distances are means over each shared site's 12 nearest atoms.", "r²SCAN puts the magnetic metals Cr, Fe and Co too low in energy beside many of their compounds, so one that has been made can seem unstable, most of all where that element is among its competing phases. In our tests, the formation energies of CoSb, Co₂P, Zr₂Co, HfCo₂, FeGe, FeSi and Cr₃Si lay about 0.1 to 0.2 eV per atom above measured ones, but those of Pt's alloys with Cr or Fe (CrPt₃, FePt, FePt₃ and Fe₃Pt) lay about as far below."], "values": {"mixing_energy_meV_per_atom": -1.9, "interaction_parameter_eV_per_shared_site": -0.04, "formation_energy_eV_per_atom": -0.091, "net_spin_moment_μB_per_atom": 0.0, "mean_sizes_of_spin_moments_in_atomic_spheres_μB": {"Cr": 1.83, "Ga": 0.09, "Ge": 0.12}, "density_g_per_cm3": 6.56, "volume_Å3_per_atom": 11.8, "volume_above_vegards_law_percent": -0.6, "mean_nearest_neighbour_distances_Å": {"Cr–Ga": 2.68, "Cr–Ge": 2.66, "Ga–Ga": 2.95, "Ga–Ge": 2.99, "Ge–Ge": 3.04}}, "structure": {"cell": {"a": 2.971, "c": 12.355}, "sites": [["Cr", "4f", "1/3", "2/3", 0.5842], [{"Ga": 0.75, "Ge": 0.25}, "2c", "1/3", "2/3", 0.25], ["C", "2a", 0, 0, 0]], "relaxed_in": "r²SCAN", "starting_structure": "one between the relaxed Cr2GaC and Cr2GeC, both begun in the structure of Cr2GaC, which is a calculated one from the Materials Project"}, "ground_state": {"method": "r²SCAN", "program": "dft", "energy_above_hull_meV_per_atom": 0}, "notes_on_the_results": {"notes": ["The mixing energy takes the end members on the cell's own k-points, and would be −1.9 meV per atom with them on their usual meshes. In our tests on small cells of metals, the k-points left errors of up to 4 meV per atom in the mixing energy.", "The cell's spins were started in the antiferromagnetic order that was found for Cr2GaC. No other start was tried, so a lower state may exist, and a real alloy's spins may be disordered. The mixing energy is taken from each end member's own lowest state, which for Cr2GeC is antiferromagnetic.", "The structure is the supercell's average, in Cr2GaC's symmetry, and the atoms lie up to 0.06 Å from its sites. A learned potential took the relaxation's first steps, and DFT finished it.", "The formation energy is relative to antiferromagnetic bcc Cr, α-Ga, diamond Ge and graphite."]}, "run_times": {"this_property": ["r²SCAN single point, 17 runs (8 atoms): from 6 s (128 k-points, spin-polarised) to 20 s (1,156 k-points, spin-polarised) on 4 vCPUs (AMD EPYC), summing to 3.7 min.", "r²SCAN single point, 5 runs (16 atoms, spin-polarised, light settings): from 6 s (294 k-points) to 20 s (392 k-points) on 16 vCPUs (AMD EPYC), summing to 61 s.", "r²SCAN relaxation (8 atoms, 507 k-points, spin-polarised, 9 steps): 27 s on 4 vCPUs (Intel Xeon 6975P-C).", "r²SCAN relaxation, 6 runs (spin-polarised): from 11 s (8 atoms, 507 k-points, 5 steps) to 26 s (16 atoms, 216 k-points, 7 steps) on 16 vCPUs (AMD EPYC), summing to 92 s.", "r²SCAN relaxation, with its SCF unconverged, 2 runs (8 atoms, 507 k-points, spin-polarised): 39 to 58 s each on 16 vCPUs (AMD EPYC).", "r²SCAN relaxation, 2 runs (8 atoms, 507 k-points, spin-polarised): 70 s (5 steps) and 3.0 min (6 steps) on 16 vCPUs (AMD EPYC).", "r²SCAN single point with band energies (8 atoms, 1,156 k-points, bands at 216 k-points, spin-polarised): 17 s on 16 vCPUs (AMD EPYC).", "The learned potential PET-OMat, first guess at the structure, which DFT may not use (8 atoms): 13 s on 4 vCPUs (Intel Xeon).", "r²SCAN single point, 21 runs (8 atoms): from 5 s (676 k-points, light settings) to 24 s (1,156 k-points, spin-polarised) on 4 vCPUs, summing to 4.1 min.", "r²SCAN single point, 11 runs (spin-polarised): from 11 s (16 atoms, 392 k-points, light settings) to 5.5 min (64 atoms, 140 k-points) on 16 vCPUs (AMD EPYC), summing to 8.5 min.", "r²SCAN relaxation, 13 runs (spin-polarised): from 9 s (8 atoms, 676 k-points, 6 steps) to 5.7 min (64 atoms, 75 k-points, 5 steps) on 16 vCPUs, summing to 10 min.", "r²SCAN single point with band energies (8 atoms, 1,024 k-points, bands at 216 k-points, spin-polarised): 14 s on 16 vCPUs (AMD EPYC).", "The learned potential PET-OMat, relaxations of the shaken end members, with the choice of their supercell (64 atoms): 16 s on 4 vCPUs (Intel Xeon).", "icet and the learned potential PET-OMat, search for a special quasirandom structure, and its relaxation to start DFT from (64 atoms): 14 s on 4 vCPUs (Intel Xeon).", "Together these used 7.9 vCPU-hours.", "Its runs, timed or not, include those on its pure end members."]}}